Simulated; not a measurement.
{"formula": "Rb2Bi(ClO4)5", "space_group": "P-1", "property": "refractive index and optical absorption", "method": {"name": "r²SCAN with spin–orbit coupling, by independent particles, with the shift that would give HSE06's gap without the coupling, and without excitons, local fields or phonons", "program": "dft", "known_error": "In our tests it missed 15 measured gaps of compounds of Tl, Pb or Bi by 0.4 eV on average, mostly too low, and eight refractive indices were 4% too high."}, "notes": ["Each transition is smeared by 0.1 eV, which limits how well an onset is placed.", "The remaining notes are on the crystal's structure and ground state.", "With spin–orbit coupling a gap in r²SCAN is usually too narrow, so it needn't be nearer the real one than the gap without."], "caution": "The crystal's structure or ground state is in some doubt; see the notes after the results.", "structure": {"cell": {"a": 8.044, "b": 10.397, "c": 11.652, "alpha": 94.92, "beta": 110.3, "gamma": 104.35}, "sites": [["Rb", "2i", 0.0674, 0.3861, 0.2912], ["Rb", "2i", 0.408, 0.0344, 0.2646], ["Bi", "2i", 0.244, 0.2808, 0.7812], ["Cl", "2i", 0.0502, 0.7067, 0.0834], ["Cl", "2i", 0.1304, 0.8015, 0.4545], ["Cl", "2i", 0.2079, 0.9668, 0.8701], ["Cl", "2i", 0.4058, 0.3043, 0.5649], ["Cl", "2i", 0.487, 0.3969, 0.1417], ["O", "2i", -0.0025, 0.1894, 0.8439], ["O", "2i", 0.0133, 0.1294, 0.5987], ["O", "2i", 0.0171, 0.9176, 0.7874], ["O", "2i", 0.0285, 0.2868, 0.0452], ["O", "2i", 0.0324, 0.4224, 0.8924], ["O", "2i", 0.0581, 0.6679, 0.3749], ["O", "2i", 0.152, 0.7914, 0.5801], ["O", "2i", 0.2297, 0.0179, 0.9934], ["O", "2i", 0.2476, 0.7424, 0.1294], ["O", "2i", 0.285, 0.3831, 0.5811], ["O", "2i", 0.3018, 0.877, 0.4496], ["O", "2i", 0.3036, 0.0825, 0.8204], ["O", "2i", 0.3029, 0.8678, 0.8665], ["O", "2i", 0.3118, 0.5605, 0.8185], ["O", "2i", 0.3246, 0.2237, 0.4422], ["O", "2i", 0.4059, 0.3186, 0.0153], ["O", "2i", 0.4142, 0.2138, 0.6577], ["O", "2i", 0.4129, 0.6096, 0.4102], ["O", "2i", 0.4307, 0.3157, 0.2224], ["O", "2i", 0.4279, 0.5183, 0.1433]], "relaxed_in": "r²SCAN", "starting_structure": "a calculated one from the Materials Project"}, "values": {"refractive_index_at_long_wavelengths": 1.64, "electronic_permittivity": 2.7, "refractive_index_at_589_nm": 1.66, "refractive_index_at_589_nm_by_polarisation": {"at 31° from b": 1.65, "at 59° from c": 1.67, "at 31° from c": 1.68}, "birefringence_at_long_wavelengths": 0.031, "birefringence_at_589_nm": 0.033, "abbe_number": 45, "onset_of_direct_absorption_at_1_per_μm_eV": 4.91, "onset_above_band_gap_eV": 0.01, "onset_of_direct_absorption_at_10_per_μm_eV": 5.14, "direct_absorption_at_589_nm_per_μm": 0, "efficiency_of_an_ideal_solar_cell_0.5_μm_thick_by_direct_absorption_percent": 0.0}, "ground_state": {"method": "r²SCAN", "program": "dft", "energy_above_hull_meV_per_atom": 132, "magnetic_order": "none"}, "notes_on_the_results": {"notes": ["Every transition is moved up by 1.11 eV, which without the coupling would make the least direct gap 6.08 eV, as in HSE06. The coupling narrows r²SCAN's least direct gap by 1.17 eV, to 3.80 eV, which the shift makes 4.91 eV. It narrows r²SCAN's band gap by 1.18 eV, and the same change turns the 6.08 eV in HSE06 into 4.90 eV.", "Up to 12 eV, the mean ε₂, smoothed by 0.1 eV, has peaks of 1.4 at 5.3 eV, 1.2 at 7.8 eV and 3.6 at 10.3 eV.", "Without the coupling, by the same functional and shift, absorption would reach 1 per μm at 6.09 eV, which is 0.01 eV above its band gap of 6.08 eV; the index at 589 nm would be 1.65; the Abbe number would be 54.2; a film's efficiency would be 0.0%.", "The remaining notes are on the crystal's structure and ground state.", "The ground state's band edges weren't searched for again with spin–orbit coupling, so its gap with that may be too wide.", "Without spin–orbit coupling, a wide gap in r²SCAN of an oxide of Bi is typically within about 10% of the measured edge of absorption."]}, "run_times": {"this_property": ["r²SCAN single point (56 atoms, 12 k-points): 11 s on 16 vCPUs (AMD EPYC).", "HSE06 single point with band energies (56 atoms, 8 k-points, bands at 4 k-points): 36 s on 32 vCPUs (AMD EPYC).", "r²SCAN+SOC single point with band energies (56 atoms, 12 k-points, with a search for the band edges over many further k-points): 42 s on 16 vCPUs (AMD EPYC).", "r²SCAN+SOC single point with independent-particle optics (56 atoms, 12 k-points, 96-point k-mesh for the optics, 734 bands): 11 min on 16 vCPUs (AMD EPYC).", "r²SCAN single point with independent-particle optics, 2 runs (56 atoms, 367 bands): 84 s (12 k-points, 96-point k-mesh for the optics) and 2.0 min (24 k-points, k·p interpolation between the k-points) on 16 vCPUs.", "Together these used 4.4 vCPU-hours."]}}